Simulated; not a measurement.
{"formula": "CaYbZn4", "space_group": "Imm2", "property": "electric field gradients and quadrupole couplings", "method": {"name": "r²SCAN", "program": "dft", "known_error": "In our tests on 74 crystals, 83 quadrupole couplings of various elements lay typically 10% from the measured ones, and within 25% four times in five, though small ones can be far off."}, "notes": ["The gradients are for atoms at rest. Vzz is the tensor's principal value of largest size. A coupling is the size of eQVzz/h, for the isotope's tabulated quadrupole moment Q (Stone, IAEA, INDC(NDS)-0833, 2021). A site's number counts its element's sites in the structure's order.", "Spin–orbit coupling is left out, which can move the gradients at and beside Yb. In our tests it moved some heavy elements' by next to nothing, and Bi's in Bi₂Se₃ by over half.", "The remaining notes are on the crystal's structure and ground state.", "r²SCAN binds trivalent Yb too weakly, by about 0.6 eV for each Yb atom beyond its usual error, and divalent YbCl₂ by 0.4, in our tests against measurement. It also puts Yb's filled 4f levels too high, which narrows the gap of a compound of divalent Yb or closes it."], "caution": "Some of these results are doubtful; see the notes after them.", "structure": {"cell": {"a": 4.497, "b": 7.227, "c": 7.421}, "sites": [["Ca", "2a", 0, 0, 0], ["Yb", "2b", 0, 0.5, 0.0959], ["Zn", "4d", 0, 0.1886, 0.3856], ["Zn", "4d", 0, 0.3066, 0.7144]], "relaxed_in": "r²SCAN", "starting_structure": "a calculated one from the Open Quantum Materials Database"}, "values": {"sites": {"Ca": {"Vzz_1e21_V_per_m2": -1.06, "asymmetry": 0.92, "isotope": "43Ca", "quadrupole_coupling_size_MHz": 1.05, "highest_NQR_line_MHz": 0.204}, "Yb": {"Vzz_1e21_V_per_m2": null}, "Zn1": {"Vzz_1e21_V_per_m2": 2.38, "asymmetry": 0.78, "Vzz_axis": "along b (towards a neighbouring Zn)", "isotope": "67Zn", "quadrupole_coupling_size_MHz": 7.03, "highest_NQR_line_MHz": 1.93}, "Zn2": {"Vzz_1e21_V_per_m2": 3.71, "asymmetry": 0.55, "Vzz_axis": "at 79° to its shortest bond (to Zn)", "isotope": "67Zn", "quadrupole_coupling_size_MHz": 10.9, "highest_NQR_line_MHz": 3.11}}}, "ground_state": {"method": "r²SCAN", "program": "dft", "energy_above_hull_meV_per_atom": 4, "magnetic_order": "none"}, "notes_on_the_results": {"notes": ["In 10²¹ V/m², Vzz comes out as +7.09 (asymmetry 0.08) at Yb. That isn't given as a value, since the f shell may be partly filled, and this calculation can't be relied on for which of its orbitals are filled.", "At Ca, a coarser mesh of k-points may change the gradient by up to a quarter, or by 0.04 × 10²¹ V/m² where it is small.", "Where the asymmetry is near 1, Vzz's sign and axis say little.", "The remaining notes are on the crystal's structure and ground state.", "Spin–orbit coupling takes the ground state's density of states at the Fermi level from 0.63 to 0.88 per eV per atom. So large a change may come from a sharp peak, and is then unreliable."]}, "run_times": {"this_property": ["r²SCAN single point with electric field gradients (6 atoms, 3,456 k-points): 76 s on 16 vCPUs (Intel Xeon).", "r²SCAN single point with electric field gradients (6 atoms, 1,440 k-points): 1.8 min on 4 vCPUs (Intel Xeon).", "Together these used 27 vCPU-minutes."]}}